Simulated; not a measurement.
{"formula": "ZrPdPt4", "space_group": "C2/m", "property": "orbital make-up of the electronic states", "method": {"name": "r²SCAN, with Löwdin's projections of the states", "program": "our DFT code", "known_error": "In our tests on 61 crystals, our DFT code and VASP agreed within 0.05 eV on a centre and 1 point on a share nine times in ten, but another choice of orbitals often changes a share by 10 to 60% of itself, and typically moves a centre by 0.1 eV, or by 0.3 for an early metal's d and 0.7 for a metal's p."}, "notes": ["Our DFT code projects the states on free atoms' orbitals, made orthogonal by Löwdin's method, and our own script averages over energy, so counts and shares are approximate.", "A shell's centre is the mean energy of the middle 80% of its filled states, over all its element's atoms, and its marks are the means around their 10% and 90% points. Its count includes its share of the bonds, so a formally empty shell has one too.", "Energies are from the Fermi level, and states are counted down to −12 eV, or −17 for Zr 4d. A shell may have gaps between its marks, so its centre is a mean and needn't be a level. Weight in a distant band can pull a mark far out, and the centre too.", "Densities of states are of both spins, and are converged to about 5%, except beside narrow peaks and in dips. Those at the Fermi level are averaged over about 0.1 eV, so beside a steep edge they take in its tail.", "The rest of the states lies in shells that aren't named, such as most elements' outer s, or in no orbital, as between the atoms. Most metals' empty p shells aren't projected on, so their neighbours' counts and shares take in part of that weight.", "These states are calculated without spin–orbit coupling, which would split Pt 5d."], "structure": {"cell": {"a": 4.902, "b": 8.563, "c": 4.876, "beta": 110.25}, "sites": [["Zr", "2a", 0, 0, 0], ["Pd", "2d", 0, 0.5, 0.5], ["Pt", "4g", 0, 0.3349, 0], ["Pt", "4h", 0, 0.1682, 0.5]], "relaxed_in": "r²SCAN", "starting_structure": "a calculated one from the Alexandria database"}, "values": {"filled_shells": {"Zr 4d": {"electrons_per_atom": 2.8, "centre_eV": -3.47, "lower_mark_eV": -6.0, "upper_mark_eV": -0.8}, "Pd 4d": {"electrons_per_atom": 9.2, "centre_eV": -3.21, "lower_mark_eV": -5.4, "upper_mark_eV": -1.0}, "Pt 5d": {"electrons_per_atom": 9.0, "centre_eV": -3.24, "lower_mark_eV": -5.6, "upper_mark_eV": -0.8}}, "states_at_the_fermi_level_per_eV_per_atom": 0.56, "mean_states_per_eV_per_atom_in_ranges_from_the_fermi_level": {"−1.5 to 0 eV": 1.07, "−0.3 to 0 eV": 0.71, "0 to 0.3 eV": 0.55, "0 to 1.5 eV": 0.48}, "shares_at_the_fermi_level_percent": {"Pt 5d": 53, "Pd 4d": 15, "Zr 4d": 13, "the rest": 18}, "states_at_the_fermi_level_per_eV_per_atom_of_its_element": {"Zr 4d": 0.43, "Pd 4d": 0.52, "Pt 5d": 0.45}}, "ground_state": {"method": "r²SCAN", "program": "our DFT code", "energy_above_hull_meV_per_atom": 92, "magnetic_order": "none"}, "notes_on_the_results": {"notes": ["Within 1.5 eV of the Fermi level the density of states, per eV and atom and averaged over about 0.1 eV, is highest (1.33) at −0.80 eV. Within 1.5 eV of the Fermi level it is lowest (0.21) at the upper end of that range."]}, "run_times": {"this_property": ["Our DFT code, r²SCAN single point with density of states (6 atoms, 648 k-points, 3,584-point k-mesh for the density of states): 44 s on 16 vCPUs (Intel Xeon)."]}}